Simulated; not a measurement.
{"formula": "CsTiBr4", "space_group": "C2/c", "property": "relaxed structure and formation energy", "method": {"name": "r²SCAN+U+rVV10 (U = 1.4 eV on Ti)", "program": "dft", "known_error": "On oxides and halides with a U in our tests, it missed measured formation enthalpies by 0.03 eV per atom and volumes by 2% on average. Its competing phases and elements may have used any of our builds. Put on one zero, their energies agreed within 0.13 meV per atom in nine of ten, but about one magnetic run in fifty ended in another state."}, "notes": ["A learned potential took the relaxation's first steps, and DFT finished it. No distortion of lower symmetry was looked for, except any that an order of spins or orbitals brings, so the crystal may be unstable against one.", "The hull is built from a list of measured and predicted phases of these elements, in the same method. Most of those were relaxed by a learned potential and then loosely by DFT, which in a few left the potential's cell as it was.", "The energies of the metals with a U, and of O₂, F₂ and Cl₂, each have a shift that is fitted to measured formation enthalpies.", "A label such as Br1 counts that element's sites, in the structure's order.", "The formation energy is relative to bcc Cs, Ti's fitted energy and solid Br₂.", "Our list of phases has no other structure of this formula, so none was compared.", "In our tests on five chlorides and bromides, the gap in r²SCAN with a U was up to 1.5 eV too narrow.", "r²SCAN+U+rVV10 can choose the wrong magnetic order, or give one to a crystal that really has none.", "A U can give moments to a compound with one d electron that really has none, as it does the metal SrVO₃, and VO₂, whose ions really pair."], "caution": "Some of these results are doubtful; see the notes after them.", "values": {"formation_energy_eV_per_atom": -1.621, "energy_above_hull_meV_per_atom": 82, "band_gap_eV": 2.05, "gap_is_direct": true, "least_direct_gap_eV": 2.05, "density_g_per_cm3": 3.71, "volume_Å3_per_atom": 37.37, "magnetic_order": "ferromagnetic", "kind_of_order_is_decided_in_this_method": false, "net_moment_μB_per_formula_unit": 1.0, "dimensions_of_bonding": 3, "is_polar": false, "nearest_neighbours_Å": {"Ti–Br": 2.49, "Cs–Br": 3.5}, "neighbours": {"Cs": "8 Br at 3.50 to 4.09 Å [2 more Br at 4.74 Å]", "Ti": "6 Br (2 at 2.49, 2 at 2.62 and 2 at 2.75 Å) [TiBr₆ octahedron, uneven bonds, angles 84 to 107°]", "Br1": "2 Ti at 2.62 and 2.75 Å (96° apart) and 2 Cs at 3.59 and 4.09 Å", "Br2": "1 Ti at 2.49 Å and 2 Cs at 3.50 and 3.67 Å"}, "shortest_distances_of_other_pairs_Å": {"Ti–Ti": 3.99}, "lowest_mixture_of_other_formulas": [{"formula": "Cs3Ti2Br9", "space_group": "Cmc2_1", "share_of_atoms": 0.583, "formation_energy_eV_per_atom": -1.778, "structure_is_by_analogy": true}, {"formula": "CsTi2Br7", "space_group": "P2_1/m", "share_of_atoms": 0.417, "formation_energy_eV_per_atom": -1.596, "structure_is_by_analogy": true}], "energy_above_that_mixture_meV_per_atom": 82}, "structure": {"cell": {"a": 8.478, "b": 13.867, "c": 7.964, "beta": 106.66}, "sites": [["Cs", "4e", 0, 0.167, 0.25], ["Ti", "4e", 0, 0.4897, 0.25], ["Br", "8f", 0.0055, 0.3717, 0.5287], ["Br", "8f", 0.1977, 0.0405, 0.6619]], "relaxed_in": "r²SCAN+U+rVV10 (U = 1.4 eV on Ti)", "before_relaxation": {"source": "a calculated one from the Alexandria database", "space_group": "C2/c", "cell": {"a": 9.923, "b": 14.347, "c": 7.956, "beta": 113.07}, "sites": [["Cs", "4e", 0, 0.1552, 0.25], ["Ti", "4e", 0, 0.4997, 0.25], ["Br", "8f", 0.0034, 0.3754, 0.5017], ["Br", "8f", 0.2254, 0.0012, 0.6153]]}}, "notes_on_the_results": {"notes": ["Another state ties with parallel spins, which are shown by convention.", "The crystal's relaxation moved far from the starting structure.", "Through its 6 Br, Ti shares edges with 2 Ti. That count leaves out Cs.", "The magnetic order is undecided, since the lowest states are too close to rank with confidence.", "Occupations of the d shells' natural orbitals, out of 1 for each spin, with U = 1.4 eV on Ti: Ti, majority 0.99, 0.32, 0.19, 0.14, 0.13 and minority 0.25, 0.19, 0.11, 0.10, 0.04.", "The electrons with a U may settle in several states, and this is the lowest that a search found in this cell.", "The band gap is direct, at a point near k = (0.02, 1, 0.45). Both edges of the gap belong to the majority spin. Here k is in the reciprocal axes of the conventional cell."]}, "run_times": {"relaxation_and_ground_state": ["The learned potential PET-MAD, first guess at the structure, which DFT may not use (12 atoms): 19 s on 4 vCPUs (Intel Xeon).", "r²SCAN+U+rVV10 single point, 10 runs (12 atoms): from 10 s (18 k-points, light settings) to 48 s (3×3×3 k-mesh, spin-polarised) on 4 vCPUs (Intel Xeon), summing to 4.2 min.", "r²SCAN+U+rVV10 single point, 14 runs (spin-polarised, light settings): from 8 s (12 atoms, 36 k-points) to 39 s (24 atoms, 20 k-points) on 16 vCPUs, summing to 4.1 min.", "r²SCAN+U+rVV10 search for the lowest filling of the orbitals, 2 runs (12 atoms, spin-polarised, light settings): 56 s (8 k-points) and 4.3 min (5 k-points) on 4 vCPUs (Intel Xeon).", "r²SCAN+U+rVV10 relaxation, 4 runs (spin-polarised): from 12 s (12 atoms, 3×3×3 k-mesh, 2 steps) to 68 s (24 atoms, 48 k-points, 2 steps) on 16 vCPUs (Intel Xeon), summing to 2.7 min.", "r²SCAN+U+rVV10 single point with band energies, 3 runs (12 atoms, 96 k-points, spin-polarised): from 11 s (bands at 62 k-points) to 35 s (bands at 82 k-points) on 16 vCPUs, summing to 73 s.", "Together these used 2.8 vCPU-hours."]}}